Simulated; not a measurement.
{"formula": "Ca4YO(BO3)3", "space_group": "Cm", "property": "Pockels effect", "method": {"name": "r²SCAN perturbation theory for χ⁽²⁾, the Raman tensors, the Born charges and the vibrations at Γ, in a clamped cell at 0 K and at low optical frequency", "program": "The DFT code, with our own scripts for combining those by Veithen, Gonze and Ghosez's formula", "known_error": "In our tests on ten bulk crystals with gaps over 1.5 eV in r²SCAN, a main entry was typically 16% from the measured one and 0.6 to 1.3 times it, but three or four times off against films of AlN and GaN, and other entries were rougher."}, "notes": ["r is in Voigt's notation, with x along a, y along b and z normal to both. Symmetry gives the entries that aren't listed, and all change sign in the inverted crystal.", "Each largest value is over all polarisations of the light and directions of the field. The field's sense, which isn't given, is the one that makes r positive, and its parts' signs follow that.", "A field E changes the refractive index n by −n³rE/2.", "The electrons' and the ions' parts are given for the six largest entries only.", "The remaining notes are on the crystal's structure and ground state.", "The gap in r²SCAN is typically 20 to 30% too narrow, by our tests."], "structure": {"cell": {"a": 8.056, "b": 15.989, "c": 3.524, "beta": 101.22}, "sites": [["Ca", "4b", 0, 0.1121, 0], ["Ca", "4b", 0.1206, 0.317, 0.326], ["Y", "2a", 0.3615, 0, 0.6756], ["B", "2a", 0.7316, 0, 0.3722], ["B", "4b", 0.3081, 0.194, 0.7538], ["O", "2a", 0.1898, 0, 0.0958], ["O", "2a", 0.557, 0, 0.2762], ["O", "4b", 0.1494, 0.1729, 0.5569], ["O", "4b", 0.3179, 0.4254, 0.4201], ["O", "4b", 0.3297, 0.2684, 0.9514], ["O", "4b", 0.4442, 0.1411, 0.7492]], "relaxed_in": "r²SCAN", "starting_structure": "a calculated one from the Materials Project"}, "values": {"largest_r_pm_per_V": 2.26, "largest_n3r_pm_per_V": 12.0, "largest_n3r_over_the_permittivity_along_the_field_pm_per_V": 1.14, "of_the_largest_r": {"light_polarised": "at θ = 39° from z and φ = 0° from x", "field": "at θ = 38° from z and φ = 0° from x", "electrons_part_pm_per_V": 0.87, "ions_part_pm_per_V": 1.39, "clamped_permittivity_along_the_field": 10.6, "vibrations_that_give_most": [{"frequency_cm-1": 105, "part_pm_per_V": 0.56, "kinetic_energy": "44% on O, 34% on Ca and 19% on Y"}, {"frequency_cm-1": 373, "part_pm_per_V": 0.45, "kinetic_energy": "94% on O"}, {"frequency_cm-1": 321, "part_pm_per_V": 0.29, "kinetic_energy": "58% on O and 33% on Ca"}]}, "r_pm_per_V": {"r62": -1.43, "r33": 1.12, "r21": -1.05, "r31": 1.02, "r42": -0.97, "r11": 0.93, "r53": 0.83, "r13": 0.73, "r23": -0.65, "r51": 0.42}, "electrons_parts_pm_per_V": {"r62": -0.76, "r33": 0.3, "r21": -0.77, "r31": 0.41, "r42": -0.49, "r11": 0.25}, "ions_parts_pm_per_V": {"r62": -0.67, "r33": 0.82, "r21": -0.28, "r31": 0.61, "r42": -0.48, "r11": 0.68}, "refractive_indices_for_light_polarised": {"at θ = 26° from z and φ = 180° from x": 1.716, "along b": 1.745, "at θ = 64° from z and φ = 0° from x": 1.753}}, "measured": ["Measured on YCa4O(BO3)3 (Cm): refractive index 1.7256 (single crystal, at 1061 nm, greatest principal value, Nd-doped).", "Measured on YCa4O(BO3)3 (Cm): refractive index 1.7152 (single crystal, at 1061 nm, middle principal value, Nd-doped)."], "ground_state": {"method": "r²SCAN", "program": "dft", "energy_above_hull_meV_per_atom": 2, "magnetic_order": "none"}, "notes_on_the_results": {"notes": ["The electrons' response keeps r²SCAN's own gap, which is about 5.1 eV on its k-mesh, though a mesh can miss the band edges. The cell is clamped, as above its acoustic resonances, so the part that a piezoelectric strain adds is left out.", "The product n³r is largest for about the same light and field as r.", "The ratio of n³r to the clamped permittivity along the field is largest for about the same light and field as r."]}, "run_times": {"this_property": ["r²SCAN DFPT Raman tensors and χ⁽²⁾ with their ground state (18 atoms, 20 k-points, 54-point k-mesh for the density and further k-points of its own for the field's response): 84 s on 16 vCPUs (AMD EPYC).", "r²SCAN DFPT Γ-point phonons, permittivity and Born charges with their ground state (18 atoms, 48 k-points, further k-points of its own for the field's response): 55 s on 16 vCPUs (AMD EPYC).", "Together these used 37 vCPU-minutes."]}}